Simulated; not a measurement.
{"formula": "Ba4BiAsO", "space_group": "I4mm", "property": "phonon spectrum", "method": {"name": "harmonic phonons by finite displacements in r²SCAN+rVV10", "program": "The DFT code for the forces and phonopy 4.13 for the interpolation, with our own scripts for the force constants and sums", "known_error": "In our tests of r²SCAN on insulators without moments, the highest optical frequency at Γ, without any longitudinal shift, was typically 1.3% from the measured one (91 crystals) and the entropy at 298 K 1.2% (62), with nine in ten within about 6 and 4%, but one soft polar mode was 30% too low."}, "notes": ["The force constants are from frozen waves at 4 distinct wavevectors, on a superlattice that is at least 10 Å across.", "The LO–TO splitting is from Born charges and ε∞ found by perturbation theory with r²SCAN.", "The optical frequencies at Γ are without the shift of the longitudinal modes.", "The sums over the modes are given whether or not the crystal survives to each temperature, and leave out anharmonicity and thermal expansion.", "An instability between the calculated wavevectors could be missed, as could a weak one to a uniform strain.", "The Debye temperature is that of a Debye spectrum with the same mean frequency, and can lie far from the usual one, which rests on the sound waves.", "The dispersion's lines are in the reciprocal axes of the conventional cell, and run from Γ up to the wave that doubles the primitive cell. A point with * is interpolated, which is least sure for the lowest branches, and can make a real mode imaginary. At ζ = 0 the longitudinal modes have their shift for that direction.", "Wavevectors q are in the reciprocal axes of the conventional cell.", "The vibrations are calculated without spin–orbit coupling, which can shift them with such heavy atoms.", "The remaining notes are on the crystal's structure and ground state.", "The ground state's two gaps alone don't show whether spin–orbit coupling has inverted the bands.", "Without spin–orbit coupling, the gap in r²SCAN+rVV10 of a compound of Pb, Bi or Po can be far wider than the real one, as it is in PbTe and Bi₂Te₃.", "With spin–orbit coupling a gap in r²SCAN+rVV10 is usually too narrow, unless the bands are inverted, so it needn't be nearer the real one than the gap without."], "structure": {"cell": {"a": 5.169, "c": 18.385}, "sites": [["Ba", "2a", 0, 0, 0], ["Ba", "2a", 0, 0, 0.3566], ["Ba", "4b", 0, 0.5, 0.1608], ["Bi", "2a", 0, 0, 0.8048], ["As", "2a", 0, 0, 0.5341], ["O", "2a", 0, 0, 0.1395]], "relaxed_in": "r²SCAN+rVV10", "starting_structure": "a calculated one, made by putting other elements into a structure from the Materials Project or the Crystallography Open Database and relaxing it with the learned potential PET-OMat"}, "values": {"has_imaginary_modes": false, "highest_frequency_cm-1": 360, "optical_frequencies_at_gamma_cm-1": [42, 42, 51, 51, 55, 71, 71, 78, 81, 81, 86, 108, 108, 121, 137, 233, 233, 268], "highest_longitudinal_frequency_at_gamma_cm-1": 297, "frequencies_at_zone_boundary_cm-1": {"q = (1/2, 1/2, 0)": [23, 31, 34, 54, 59, 59, 62, 67, 70, 75, 81, 85, 97, 98, 100, 118, 127, 171, 247, 358, 358], "q = (0, 0, 1)": [24, 24, 34, 34, 55, 55, 55, 55, 61, 69, 69, 81, 81, 88, 108, 108, 129, 150, 233, 233, 293], "q = (1/2, 0, 1/2)": [35, 42, 44, 49, 57, 58, 66, 72, 74, 77, 90, 92, 97, 100, 104, 110, 127, 146, 246, 252, 360]}, "dispersion_cm-1": {"(ζ, 0, 0)": {"ζ = 0": [0, 0, 0, 42, 48, 51, 51, 55, 71, 72, 78, 81, 86, 104, 107, 121, 121, 137, 233, 268, 271], "ζ = 1/4*": [29, 29, 39, 44, 49, 57, 59, 68, 69, 77, 78, 86, 87, 104, 113, 117, 130, 134, 239, 260, 319], "ζ = 1/2*": [34, 42, 46, 49, 57, 58, 68, 69, 74, 77, 90, 91, 97, 100, 104, 111, 126, 146, 246, 252, 360], "ζ = 3/4*": [28, 37, 40, 40, 59, 60, 62, 64, 66, 71, 77, 86, 89, 104, 104, 116, 131, 137, 239, 267, 310], "ζ = 1": [24, 24, 34, 34, 55, 55, 55, 55, 61, 69, 69, 81, 81, 88, 108, 108, 129, 150, 233, 233, 293]}, "(ζ, ζ, 0)": {"ζ = 0": [0, 0, 0, 42, 48, 51, 51, 55, 71, 72, 78, 81, 86, 104, 107, 121, 121, 137, 233, 268, 271], "ζ = 1/8*": [18, 21, 37, 41, 48, 53, 57, 62, 72, 75, 77, 84, 86, 107, 108, 120, 126, 134, 252, 264, 287], "ζ = 1/4*": [28, 32, 42, 48, 55, 57, 61, 64, 73, 81, 85, 87, 89, 99, 107, 118, 128, 146, 255, 298, 320], "ζ = 3/8*": [27, 29, 40, 56, 57, 60, 62, 64, 73, 77, 84, 85, 97, 98, 101, 117, 127, 164, 249, 341, 348], "ζ = 1/2": [23, 31, 34, 54, 59, 59, 62, 67, 70, 75, 81, 85, 97, 98, 100, 118, 127, 171, 247, 358, 358]}, "(0, 0, ζ)": {"ζ = 0": [0, 0, 0, 42, 42, 51, 51, 55, 71, 71, 79, 81, 81, 95, 107, 107, 123, 154, 233, 233, 297], "ζ = 1/4*": [8, 8, 16, 41, 41, 52, 52, 55, 71, 71, 80, 81, 81, 92, 108, 108, 124, 154, 233, 233, 297], "ζ = 1/2*": [15, 15, 31, 39, 39, 53, 53, 55, 70, 70, 78, 81, 81, 88, 108, 108, 127, 152, 233, 233, 295], "ζ = 3/4*": [21, 21, 36, 36, 45, 54, 54, 55, 69, 69, 70, 81, 81, 88, 108, 108, 129, 151, 233, 233, 294], "ζ = 1": [24, 24, 34, 34, 55, 55, 55, 55, 61, 69, 69, 81, 81, 88, 108, 108, 129, 150, 233, 233, 293]}}, "density_of_states": {"bin_width_cm-1": 20, "percent_of_modes": [0, 11, 17, 20, 16, 12, 6, 3, 1, 0, 0, 0, 5, 2, 2, 1, 1, 3]}, "mean_frequency_cm-1": 108, "mean_frequency_by_element_cm-1": {"Ba": 78, "Bi": 62, "As": 102, "O": 281}, "debye_temperature_of_the_mean_frequency_K": 207, "widest_gap_cm-1": 62, "branch_groups": [{"branches": 18, "range_cm-1": [0, 171], "kinetic_energy_percent": {"Ba": 66, "Bi": 17, "As": 17}}, {"branches": 3, "range_cm-1": [233, 360], "kinetic_energy_percent": {"O": 95}}], "zero_point_energy_meV_per_atom": 20.0, "vibrational_free_energy_meV_per_atom": {"50 K": 18, "100 K": 9, "200 K": -23, "298 K": -66, "600 K": -244, "1000 K": -539}, "vibrational_entropy_J_per_K_mol_atoms": {"50 K": 10.5, "100 K": 22.6, "200 K": 37.8, "298 K": 47.3, "600 K": 64.4, "1000 K": 77.1}, "isochoric_heat_capacity_J_per_K_mol_atoms": {"50 K": 14.4, "100 K": 20.1, "200 K": 23.3, "298 K": 24.1, "600 K": 24.7, "1000 K": 24.9}, "isochoric_specific_heat_at_298_K_J_per_g_K": 0.199, "mean_on_site_force_constant_N_per_m": {"Ba": 61, "Bi": 52, "As": 49, "O": 77}, "rms_displacement_along_one_axis_at_298_K_Å": {"Ba": 0.136, "Bi": 0.113, "As": 0.118, "O": 0.112}, "rms_displacement_along_one_axis_at_0_K_Å": {"Ba": 0.045, "Bi": 0.038, "As": 0.05, "O": 0.065}, "rms_displacement_by_axis_at_298_K_Å": {"Ba": {"c": 0.134, "perpendicular to c": 0.137}, "Bi": {"c": 0.1, "perpendicular to c": 0.12}, "As": {"c": 0.105, "perpendicular to c": 0.123}, "O": {"c": 0.127, "perpendicular to c": 0.104}}}, "ground_state": {"method": "r²SCAN+rVV10", "program": "dft", "energy_above_hull_meV_per_atom": 0, "magnetic_order": "none"}, "notes_on_the_results": {"notes": ["The zone's boundary is listed only where a wave doubles the cell. The softest mode there has 97% of its kinetic energy on Ba. Ba moves furthest."]}, "run_times": {"this_property": ["r²SCAN+rVV10 single point (7 atoms, 256 k-points): 24 s on 4 vCPUs (AMD EPYC).", "r²SCAN+rVV10 single point, 39 runs: from 13 s (7 atoms, 256 k-points) to 35 s (14 atoms, 128 k-points) on 16 vCPUs (AMD EPYC), summing to 17 min.", "r²SCAN DFPT permittivity and Born charges with their ground state (7 atoms, 100 k-points, 600-point k-mesh for the density and further k-points of its own for the field's response): 81 s on 16 vCPUs (Intel Xeon Platinum 8175M).", "phonopy, phonon spectrum and thermal properties from given force constants (7 atoms): 2 s on 4 vCPUs (AMD EPYC).", "phonopy, phonon density of states from given force constants (7 atoms): 2 s on 4 vCPUs (AMD EPYC).", "phonopy, phonon dispersion from given force constants (7 atoms): 2 s on 4 vCPUs (AMD EPYC).", "Together these used 4.8 vCPU-hours."]}}